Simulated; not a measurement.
{"material": "amorphous Sn₅₄Ga₂₃In₁₄Zn₉ oxide", "nominal_atomic_percent": {"Ga": 8.44, "In": 5.14, "O": 63.3, "Sn": 19.82, "Zn": 3.3}, "how_its_cells_were_made": "The learned potential PET-MAD-S 1.6 cooled 6 melts of about 101 atoms (starting temperature 3300 to 3700 K) at 73 to 82 K/ps, with its pressure corrected to DFT's, to 45% of their starting temperature, and then to 300 K in a few ps. VASP, in r²SCAN+rVV10 without spin, then relaxed each glass's atoms and volume at 0 K. Springs kept the hot anions from pairing. So fast a quench leaves more disorder than a real glass has, and the composition may really crystallise or unmix.", "cell": "Number 2 of 6. One cell's values scatter about the glass's.", "atoms_in_the_cell": {"Ga": 8, "In": 6, "O": 64, "Sn": 20, "Zn": 3}, "structure": {"method": "A learned potential's quench, last relaxed in r²SCAN+rVV10 by our DFT code.", "cubic_cell_side_angstrom": 10.787, "positions_angstrom": {"Ga": [[1.86, 2.04, 6.04], [4.61, 3.82, 5.71], [10.06, 9.08, 10.57], [0.61, 0.05, 7.74], [6.25, 6.07, 0.31], [9.5, 2.74, 6.89], [9.03, 3.73, 1.21], [10.38, 1.14, 4.45]], "In": [[6.5, 2.73, 7.84], [2.35, 9.8, 5.01], [9.94, 5.31, 4.99], [8.79, 7.07, 2.12], [5.19, 0.96, 4.59], [3.32, 10.5, 0.72]], "O": [[1.16, 2.31, 4.27], [0.92, 1.03, 9.41], [2.1, 8.79, 1.04], [0.64, 10.38, 4.08], [5.3, 4.31, 0.5], [5.5, 4.27, 4.12], [6.2, 2.49, 5.76], [5.23, 8.23, 8.07], [8.8, 9.89, 9.54], [7.46, 3.26, 2.07], [0.12, 3.45, 1.09], [1.91, 6.06, 1.1], [2.3, 3.54, 10.12], [6.89, 8.06, 4.39], [9.15, 2.71, 5.01], [0.64, 8.62, 9.31], [7.05, 0.55, 0.92], [1.45, 6.79, 6.75], [4.55, 1.6, 8.03], [3.55, 2.41, 5.13], [6.73, 2.52, 9.92], [8.3, 4.1, 7.62], [8.89, 10.56, 4.58], [4.23, 6.61, 3.58], [7.9, 5.1, 4.56], [9.25, 2.09, 10.7], [10.26, 7.56, 0.77], [7.53, 8.89, 6.83], [8.31, 1.51, 7.84], [6.99, 1.18, 3.63], [5.06, 4.13, 7.5], [3.13, 10.4, 9.37], [5.21, 10.35, 6.18], [2.08, 8.06, 3.58], [0.08, 5.72, 8.84], [4.67, 9.31, 1.79], [10.53, 9.39, 6.87], [2.74, 3.92, 2.23], [4.21, 1.52, 0.06], [1.94, 1.12, 1.52], [8.88, 7.36, 8.82], [4.37, 6.64, 0.55], [9.78, 1.51, 2.6], [3.22, 5.11, 6.11], [6.85, 6.34, 2.1], [1.14, 5.48, 4.19], [9.47, 6.96, 6.23], [5.68, 6.42, 6.12], [8.05, 9.1, 2.03], [8.39, 5.13, 0.14], [10.43, 10.3, 1.09], [9.74, 5.11, 2.62], [6.34, 10.4, 9.13], [4.8, 2.08, 2.64], [0.02, 1.39, 6.52], [3.46, 0.17, 3.73], [9.9, 7.85, 3.73], [3.62, 8.28, 5.77], [2.27, 0.23, 6.78], [2.19, 2.96, 7.61], [0.06, 4.16, 6.56], [3.15, 5.78, 8.95], [6.52, 5.85, 9.15], [6.83, 7.9, 10.65]], "Sn": [[1.65, 4.9, 7.68], [10.68, 7.56, 7.76], [5.85, 2.38, 0.97], [6.22, 6.13, 4.0], [8.69, 5.39, 9.02], [2.84, 2.07, 3.09], [0.92, 4.79, 2.34], [2.62, 6.65, 4.99], [7.35, 3.15, 4.15], [8.33, 0.15, 2.59], [7.27, 8.59, 8.84], [8.99, 8.73, 5.33], [3.48, 7.71, 2.04], [2.92, 1.87, 9.23], [0.16, 1.42, 0.71], [5.7, 8.43, 5.97], [4.9, 6.04, 7.97], [4.62, 10.4, 8.1], [3.39, 4.83, 0.31], [7.92, 0.91, 9.76]], "Zn": [[1.26, 7.36, 10.65], [0.45, 9.04, 2.65], [6.4, 9.3, 1.08]]}}, "density": {"method": "The volume that VASP's r²SCAN+rVV10 gave after the learned potential's quench.", "known_error": "It was 4% from the measured density (root mean square) in 45 oxide glasses and dense films.", "g_per_cm3": 6.4}, "thermal_conductivity": {"method": "Calculated by the harmonic theory of Allen and Feldman, in r²SCAN+rVV10 without spin, by our plane-wave PAW DFT code. That relaxed the cell's atoms again at its volume, to 0.003 eV/Å, and found its force constants by perturbation theory, at 500 eV and Γ. They were interpolated to 4×4×4 wavevectors, with the long-ranged forces of the Born charges. A mode's diffusivity sums its couplings to the others by the heat flux, and we gave that sum's delta function a Gaussian's standard deviation of 1.1 meV, which is four spacings of the lower half of the modes. The modes have Bose–Einstein statistics, and the structure is frozen at every temperature. Anharmonicity, the long free paths of sound waves, any electrons' heat and a film's interfaces are left out.", "known_error": "It usually reads low, and it failed its check on films. For about 55 bulk oxide glasses at room temperature, it gave a median 0.8 of the measured value, and 0.65 to 1.1 for eight in ten. About a quarter of those were measured as diffusivities, which we multiplied by our own heat capacities. For 19 oxide and nitride films the median was 0.8 too, but that range was 0.5 to 1.6, and it predicted the changes between one laboratory's films no better than assuming none. In–Zn and In–Ga–Zn oxides read 0.45 to 0.75, and no oxide of Hf or Zr could be checked. Other temperatures are nearly unchecked, and the cold values can be much lower still, as Si₃N₄'s was at 100 K.", "at_300_k_w_per_m_k": 0.845, "along_x_y_and_z_at_300_k_w_per_m_k": [0.876, 0.856, 0.803], "by_temperature_w_per_m_k": {"100 K": 0.454, "150 K": 0.611, "200 K": 0.718, "250 K": 0.793, "300 K": 0.845, "400 K": 0.909, "500 K": 0.944, "600 K": 0.965}}, "dielectric_response": {"method": "Perturbation theory in r²SCAN+rVV10 by our DFT code, on a shifted 2×2×2 mesh, with the ions' part from the harmonic modes at Γ. One soft mode can dominate that part in a cell.", "known_error": "These weren't themselves checked against measurements. In 356 oxide cells both constants were a median 2% above those of a method in VASP, whose static constant erred by about 25% against measured oxides. That one was 1.6 to 1.8 times too high for five of nine films with much La or Zr, and only 0.4 to 0.6 of the four highest measured constants, those of Nb₂O₅, SrTa₂O₆, LaLuO₃ and a bismuth borate.", "electronic_dielectric_constant": 4.23, "static_dielectric_constant": 17.2, "mean_born_charges_e": {"Ga": 3.17, "In": 3.31, "O": -2.08, "Sn": 4.05, "Zn": 2.23}}, "run_times": ["r²SCAN+rVV10 relaxation, perturbation theory with a field and Allen–Feldman sums in our DFT code (101 atoms): 722 s on 16 vCPUs (AMD EPYC)."]}